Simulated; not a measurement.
{"formula": "InRuI6", "space_group": "C2", "property": "relaxed structure and formation energy", "method": {"name": "r²SCAN+rVV10", "program": "our DFT code", "known_error": "On layered crystals in our tests, it missed measured formation enthalpies by 0.08 eV per atom and volumes by 1.9% on average. Its competing phases and elements may have used any of our builds. Put on one zero, their energies agreed within 0.13 meV per atom in nine of ten, but about one magnetic run in fifty ended in another state."}, "notes": ["A learned potential took the relaxation's first steps, and DFT finished it. No distortion of lower symmetry was looked for, except any that an order of spins or orbitals brings, so the crystal may be unstable against one.", "The values with spin–orbit coupling rest on a further run, with no atom moved and the spins started along c. All the others leave it out. In our tests on six compounds, our DFT code and VASP differed by 0.01 eV per atom on average in the coupling's effect on the formation energy.", "The hull is built from a list of measured and predicted phases of these elements, in the same method. Most of those were relaxed by a learned potential and then loosely by DFT, which in a few left the potential's cell as it was.", "In our tests the cohesive energies of 22 transition metals missed by 0.4 eV per atom on average, and a compound carries its elements' errors in proportion.", "A label such as I1 counts that element's sites, in the structure's order.", "Through its 6 I, In shares edges with 3 Ru. Through its 6 I, Ru shares edges with 3 In.", "The formation energy is relative to fcc In, hcp Ru and solid I₂.", "Our list of phases has no other structure of this formula, so none was compared.", "Its two gaps alone don't show whether spin–orbit coupling has inverted the bands.", "Without a U, the gap in r²SCAN+rVV10 of a compound with moments on an open d shell can be several times too narrow.", "The magnetic orders were compared without spin–orbit coupling, which is strong on Ru, and can change which is lowest.", "r²SCAN+rVV10 can choose the wrong magnetic order, or give one to a crystal that really has none."], "caution": "Some of these results are doubtful; see the notes after them.", "structure": {"cell": {"a": 7.084, "b": 12.358, "c": 6.996, "beta": 108.96}, "sites": [["In", "2a", 0, 0, 0], ["Ru", "2a", 0, 0.6706, 0], ["I", "4c", 0.2257, 0.8231, 0.2438], ["I", "4c", 0.2337, 0.6673, 0.764], ["I", "4c", 0.2333, 0.5154, 0.2403]], "relaxed_in": "r²SCAN+rVV10", "before_relaxation": {"source": "a guess, made by putting other elements into another crystal's structure, and relaxing or resizing it with learned potentials", "space_group": "C2", "cell": {"a": 7.162, "b": 12.407, "c": 7.151, "beta": 108.77}, "sites": [["In", "2a", 0, 0, 0], ["Ru", "2a", 0, 0.6666, 0], ["I", "4c", 0.2255, 0.821, 0.2322], ["I", "4c", 0.2303, 0.6637, 0.7659], ["I", "4c", 0.2327, 0.5155, 0.2342]]}}, "values": {"formation_energy_eV_per_atom": -0.377, "energy_above_hull_meV_per_atom": 2, "cohesive_energy_eV_per_atom": 2.63, "band_gap_eV": 0.27, "gap_is_direct": false, "least_direct_gap_eV": 0.32, "density_g_per_cm3": 5.6, "volume_Å3_per_atom": 36.2, "magnetic_order": "ferromagnetic", "kind_of_order_is_decided_in_this_method": false, "net_moment_μB_per_formula_unit": 1.0, "formation_energy_with_spin_orbit_eV_per_atom": -0.367, "band_gap_with_spin_orbit_eV": 0.17, "dimensions_of_bonding": 2, "is_polar": true, "nearest_neighbours_Å": {"Ru–I": 2.69, "In–I": 2.91}, "neighbours": {"In": "6 I (4 at 2.91 and 2 at 2.92 Å) [InI₆ octahedron, angles 82 to 94°]", "Ru": "6 I (4 at 2.69 and 2 at 2.73 Å) [RuI₆ octahedron]", "I1": "1 Ru at 2.69 Å and 1 In at 2.91 Å (Ru–I–In 93°)", "I2": "1 Ru at 2.69 Å and 1 In at 2.92 Å (Ru–I–In 94°)", "I3": "1 Ru at 2.73 Å and 1 In at 2.91 Å (Ru–I–In 94°)"}, "lowest_mixture_of_other_formulas": [{"formula": "InI3", "space_group": "C2/m", "share_of_atoms": 0.5, "formation_energy_eV_per_atom": -0.614, "structure_is_by_analogy": true}, {"formula": "RuI3", "space_group": "R-3", "share_of_atoms": 0.5, "formation_energy_eV_per_atom": -0.144, "structure_is_from": "Alexandria"}], "energy_above_that_mixture_meV_per_atom": 2}, "notes_on_the_results": {"notes": ["The strongest bonds, judged by their lengths, form layers, and the shortest contact between those is I–I at 4.08 Å.", "The relaxed crystal is itself among the listed phases, one built by analogy with a form of InIrI₆.", "The magnetic order is undecided, since an order that lay near or below parallel spins in rougher runs has no final run on this structure.", "A distortion to a lower symmetry strains the crystal by up to 0.8% and shifts atoms by up to 0.05 Å, which is averaged out in the structure that is given. Before that averaging, Ru has 6 I at 2.65 to 2.74 Å.", "The band gap is indirect, from a point near k = (0.45, 0.5, −0.14) to a point near k = (0.14, 0.61, 0.42). Both edges of the gap belong to the minority spin. The least direct gap within one spin lies at a point near k = (0.49, 0.4, −0.06). Here k is in the reciprocal axes of the conventional cell."]}, "run_times": {"relaxation_and_ground_state": ["The learned potential PET-MAD, first guess at the structure, which DFT may not use (8 atoms): 20 s on 4 vCPUs (Intel Xeon).", "Our DFT code, r²SCAN+rVV10 single point, 2 runs (8 atoms): 19 s (96 k-points, light settings) and 39 s (36 k-points, spin-polarised) on 4 vCPUs (Intel Xeon).", "Our DFT code, r²SCAN+rVV10 single point, 10 runs (spin-polarised): from 11 s (8 atoms, 96 k-points, light settings) to 43 s (16 atoms, 64 k-points, light settings) on 16 vCPUs, summing to 4.7 min.", "Our DFT code, r²SCAN+rVV10 relaxation, 5 runs (spin-polarised): from 72 s (16 atoms, 80 k-points, 2 steps) to 4.5 min (8 atoms, 288 k-points, 16 steps) on 16 vCPUs (Intel Xeon), summing to 13 min.", "Our DFT code, r²SCAN+rVV10 single point with band energies, 4 runs (8 atoms, spin-polarised): from 35 s (150 k-points, bands at 30 k-points) to 98 s (150 k-points, bands at 262 k-points) on 16 vCPUs (Intel Xeon), summing to 3.6 min.", "Our DFT code, r²SCAN+rVV10+SOC single point with band energies, 2 runs (8 atoms, 48 k-points): 79 s (with a search for the band edges over many further k-points) and 91 s (bands at 20 k-points) on 16 vCPUs (Intel Xeon).", "Together these used 6.5 vCPU-hours."]}}